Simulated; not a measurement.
{"formula": "Ti3NbGa2C2", "space_group": "P3m1", "property": "Bader charges", "method": {"name": "r²SCAN, with Bader's analysis of the density", "program": "our DFT code", "known_error": "In our tests on over 100 crystals, our DFT code's and VASP's mean charges of an element differed by 0.01 e in the median, and by about 0.3 e at most, in perchlorates, where our DFT code's match a calculation with all the electrons."}, "notes": ["Sites are numbered by element in the order of the structure's list, and are given only where an element's atoms differ by 0.05 e or more.", "A Bader charge is not an oxidation state: in a salt it's usually smaller, and in an alloy it also counts how the atoms share the space.", "Our own script averages the atoms' charges, and gives any maximum of the density on a bond between two like atoms of a non-metal or metalloid to those atoms.", "Electrons between the atoms, as in an electride, count as an atom's unless the density has a maximum there."], "structure": {"cell": {"a": 3.074, "c": 13.475}, "sites": [["Ti", "1a", 0, 0, 0], ["Ti", "1a", 0, 0, 0.3252], ["Ti", "1b", "1/3", "2/3", 0.4952], ["Nb", "1b", "1/3", "2/3", 0.8217], ["Ga", "1a", 0, 0, 0.6564], ["Ga", "1b", "1/3", "2/3", 0.1632], ["C", "1c", "2/3", "1/3", 0.4101], ["C", "1c", "2/3", "1/3", 0.917]], "relaxed_in": "r²SCAN", "starting_structure": "a calculated one from the Open Quantum Materials Database"}, "values": {"mean_charges_e": {"Ti": 1.52, "Nb": 1.23, "Ga": -0.88, "C": -2.01}, "charges_of_unlike_sites_e": {"Ga1": -0.8, "Ga2": -0.95, "C1": -2.07, "C2": -1.96}, "mean_basin_volumes_Å3": {"Ti": 9.7, "Nb": 13.8, "Ga": 21.2, "C": 12.5}}, "ground_state": {"method": "r²SCAN", "program": "our DFT code", "energy_above_hull_meV_per_atom": 1, "magnetic_order": "none"}, "run_times": {"this_property": ["Our DFT code, r²SCAN single point with Bader charges (8 atoms, 972 k-points): 29 s on 4 vCPUs (AMD EPYC)."]}}